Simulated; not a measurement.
{"formula": "C18H30CoN8O10", "space_group": "P-1", "property": "band gap", "method": {"name": "HSE06, without phonons or spin–orbit coupling", "program": "dft", "known_error": "In our tests on 44 magnetic insulators of 3d metals, HSE06 missed the measured gap, mostly an edge of absorption, by 0.7 eV on average, and was usually too wide."}, "notes": ["The least direct gap is taken within one spin.", "HSE06's band edges were sought on its k-mesh, at points where the ground state's bands lie at or near their edges, and where its own levels pointed to a narrower gap. So a place that symmetry doesn't fix is usually taken from those bands, and is only rough.", "Excitations within a partly filled d shell can absorb light far below this gap.", "Coordinates of k are in the reciprocal axes of the conventional cell.", "The remaining notes are on the crystal's structure and ground state.", "r²SCAN+rVV10 can choose the wrong magnetic order, or give one to a crystal that really has none."], "caution": "The crystal's structure or ground state is in some doubt; see the notes after the results.", "values": {"band_gap_eV": 3.57, "gap_type": "indirect", "valence_top_at": "near k = (0.33, 0.33, 0)", "conduction_bottom_at": "zone-boundary point k = (0, 0, 0.5)", "least_direct_gap_eV": 3.6, "least_direct_gap_at": "zone-boundary point k = (0, 0, 0.5)"}, "structure": {"cell": {"a": 7.74, "b": 8.722, "c": 9.939, "alpha": 66.25, "beta": 70.4, "gamma": 81.76}, "sites": [["Co", "1a", 0, 0, 0], ["C", "2i", 0.0661, 0.3901, 0.169], ["C", "2i", 0.1042, 0.5347, 0.7881], ["C", "2i", 0.1092, 0.3614, 0.8286], ["C", "2i", 0.2021, 0.6607, 0.0494], ["C", "2i", 0.2045, 0.968, 0.3927], ["C", "2i", 0.2209, 0.4891, 0.0888], ["C", "2i", 0.2547, 0.3963, 0.4473], ["C", "2i", 0.2696, 0.6344, 0.7097], ["C", "2i", 0.4044, 0.9663, 0.3037], ["O", "2i", 0.1222, 0.2973, 0.5215], ["O", "2i", 0.1345, 0.0168, 0.7737], ["O", "2i", 0.252, 0.0296, 0.0195], ["O", "2i", 0.4515, 0.8782, 0.2213], ["O", "2i", 0.4851, 0.9485, 0.6868], ["N", "2i", 0.0389, 0.7347, 0.0897], ["N", "2i", 0.2371, 0.5614, 0.4054], ["N", "2i", 0.4276, 0.3305, 0.4073], ["N", "2i", 0.4267, 0.5669, 0.6682], ["H", "2i", 0.0749, 0.2565, 0.1952], ["H", "2i", 0.1245, 0.1206, 0.6866], ["H", "2i", 0.1084, 0.6109, 0.4335], ["H", "2i", 0.1218, 0.0017, 0.3149], ["H", "2i", 0.1623, 0.8419, 0.476], ["H", "2i", 0.1754, 0.054, 0.4523], ["H", "2i", 0.2389, 0.299, 0.7964], ["H", "2i", 0.2686, 0.9891, 0.7482], ["H", "2i", 0.2541, 0.7678, 0.6883], ["H", "2i", 0.3038, 0.9536, 0.1007], ["H", "2i", 0.3185, 0.7438, 0.9818], ["H", "2i", 0.3545, 0.4341, 0.0527], ["H", "2i", 0.3464, 0.6381, 0.3408], ["H", "2i", 0.359, 0.0678, 0.9239], ["H", "2i", 0.44, 0.21, 0.4106]], "relaxed_in": "r²SCAN+rVV10", "starting_structure": "a measured one from the Crystallography Open Database"}, "ground_state": {"method": "r²SCAN+rVV10", "program": "dft", "energy_above_hull_meV_per_atom": 156, "band_gap_eV": 1.86, "magnetic_order": "ferromagnetic", "kind_of_order_is_decided_in_this_method": false}, "notes_on_the_results": {"notes": ["Both edges belong to the minority spin.", "The remaining notes are on the crystal's structure and ground state.", "Its volume ends 5% smaller than in the measured structure from which it began. The calculation leaves out thermal and zero-point expansion.", "The magnetic order is undecided, since the lowest states are too close to rank with confidence. The spins lie 7.7 Å or more apart and hardly couple, so they would be paramagnetic at all but the lowest temperatures."]}, "run_times": {"this_property": ["HSE06 single point with band energies (67 atoms, 12 k-points, bands at 6 k-points, spin-polarised): 3.1 min on 16 vCPUs (Intel Xeon)."]}}